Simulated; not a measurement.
{"formula": "Ca3Be2(HPO4)2(PO4)2·4H2O", "space_group": "P2_1/c", "property": "spin–orbit splittings at the band edges", "method": {"name": "r²SCAN with spin–orbit coupling", "program": "dft", "known_error": "In our tests on 11 semiconductors with no atom heavier than tellurium, r²SCAN's split-off energies were typically 5% under the measured ones (in Carrier and Wei, arXiv:cond-mat/0403409), while its gaps are usually too narrow, and its spin splittings have had only one test against measurement (Sakano et al., arXiv:1205.3005)."}, "notes": ["The bands, and so the gap, were made self-consistent with spin–orbit coupling, with no atom moved.", "The crystal has an inversion, which with time reversal keeps every level twofold, so no band's spins are split.", "Coordinates of k are in the reciprocal axes of the conventional cell.", "The remaining notes are on the crystal's structure and ground state.", "The gap in r²SCAN is typically 20 to 30% too narrow, by our tests."], "values": {"r²SCAN_gap_without_the_coupling_eV": 6.06, "r²SCAN_gap_with_the_coupling_eV": 6.06, "valence_top_at": "near k = (0.17, 0, 0)", "conduction_bottom_at": "Γ", "valence_spin_splitting_meV": 0, "valence_spin_splitting_coefficient_α_eV_Å": 0, "conduction_spin_splitting_meV": 0, "conduction_spin_splitting_coefficient_α_eV_Å": 0}, "structure": {"cell": {"a": 7.042, "b": 15.016, "c": 7.323, "beta": 96.23}, "sites": [["Ca", "2a", 0, 0, 0], ["Ca", "4e", 0.045, 0.1965, 0.3601], ["Be", "4e", 0.4483, 0.7094, 0.1275], ["H", "4e", 0.1703, 0.5169, 0.144], ["H", "4e", 0.2669, 0.0225, 0.3707], ["H", "4e", 0.2753, 0.5836, 0.2791], ["H", "4e", 0.3726, 0.0839, 0.521], ["H", "4e", 0.4721, 0.562, 0.6246], ["P", "4e", 0.2341, 0.6516, 0.7911], ["P", "4e", 0.3518, 0.1514, 0.0237], ["O", "4e", 0.0359, 0.6722, 0.8468], ["O", "4e", 0.1464, 0.5626, 0.2353], ["O", "4e", 0.1488, 0.1404, 0.0729], ["O", "4e", 0.2459, 0.0625, 0.4727], ["O", "4e", 0.2433, 0.562, 0.6895], ["O", "4e", 0.2713, 0.7278, 0.6561], ["O", "4e", 0.3578, 0.2379, 0.9118], ["O", "4e", 0.3899, 0.6461, 0.9549], ["O", "4e", 0.3918, 0.0702, 0.8973], ["O", "4e", 0.4967, 0.6483, 0.311]], "relaxed_in": "r²SCAN", "starting_structure": "a calculated one from the Materials Project"}, "ground_state": {"method": "r²SCAN", "program": "dft", "energy_above_hull_meV_per_atom": 0, "magnetic_order": "none"}, "notes_on_the_results": {"notes": ["Without the coupling, neither edge is a threefold level that lies clear of the other bands, so no split-off energy is given."]}, "run_times": {"this_property": ["r²SCAN+SOC single point with band energies (78 atoms, 16 k-points, with a search for the band edges over many further k-points): 67 s on 16 vCPUs (Intel Xeon)."]}}